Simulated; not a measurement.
{"subject": "A step of wet etching: the Ge–Si bond of GeHF₂–SiH₃, attacked in water by peracetic acid, as an oxidant, with 3 further water molecules", "context": "The cluster is a free molecule that stands for one site of SiGe, with no lattice to hold it. The etchant is met in mixtures of HF, H₂O₂ and acetic acid. Clusters and etchants are crossed systematically, so this needn't be a workable etch, and one step's rate isn't a film's etch rate.", "cluster_smiles": "[F][GeH:1]([F])[SiH3:2]", "etchant_smiles": "[OH:3][O:4]C(C)=O", "numbered_atoms": "1 is the centre, 2 leaves it, and 3 or an atom like it attacks, and parts from 4. Protons on N, O, S and halogens are free to move, so the names are of the starting forms.", "total_charge": 0, "method": {"search": "A learned potential (OrbMol-v2), with a correction for the solvent that we fitted to DFT, searched at random for the complexes, intermediates and saddles, with protons passing directly or by way of the other molecules. It kept only paths on which the named etchant breaks the named bond, though a water may bind the centre too, and which leave the cluster's other bonds whole. So an attack by another of the molecules, on another bond or on a capping group may be faster. Most of that search ran on a quicker network that we taught to copy the potential, which then refined the lowest. All structures are closed shells, so no path by way of radicals, or of the solid's own electrons and holes, was searched.", "structures_and_vibrations": "B3LYP-D4 in PySCF, in a C-PCM continuum of water with SMD's radii (but at least 2 Å for metals), then converged the lowest candidates, followed each saddle downhill to both its ends by relaxations in short steps, and gave the vibrations, by differences of its forces. Its basis is def2-SVP on H to F, and def2-TZVP on heavier atoms without the main groups' f functions, with diffuse functions on N, chalcogens and halogens. Every structure, vibration and energy here is from DFT or beyond. ", "energies": "Final energies are single points by PySCF, in the def2-TZVPD basis with density fitting, in SMD's continuum of water at 25 °C, with SMD18's radii for Br and I and at least 2 Å for each metal. Elements past Kr have def2's scalar-relativistic core potentials, and there is no other relativity, no spin–orbit coupling and no counterpoise correction. The second continuum is C-PCM, with 1.2 times the van der Waals radii (1.32 Å for H, and at least 2.4 Å for metals) and no surface tensions. The values in a vacuum are on the same structures. There most ions with two or more negative charges don't bind their last electrons, which only the basis holds in. CCSD(T) is a composite estimate of its basis limit in a vacuum, with ωB97M-V's solvation energy added: Hartree–Fock in quadruple zeta, MP2's correlation extrapolated from triple and quadruple zeta (both by PySCF), and Psi4's DLPNO-CCSD(T) less its local MP2 in triple zeta, with its normal cut-offs, but for a tight one on pairs and looser ones on triples. The bases are jun-cc-pV(n+d)Z for H, B to F and Al to Cl, cc-pwCVnZ for the d block, and aug-cc-pwCVnZ less its highest diffuse shell for the heavier p block, with core potentials from Cu on. The d block's outer cores and the heavier p block's d shells are correlated, and other cores are frozen. On 14 small reactions of ours, the local approximation was 0.014 eV (0.6% of their mean size) from canonical CCSD(T) on average, and at most 0.04 eV (3%), and bound every complex a little too weakly.", "charges_and_bond_orders": "Charges, Wiberg's bond orders (both in intrinsic atomic orbitals) and frontier levels are ωB97M-V's in SMD. Atoms are numbered by their lines in that point's own structure, and angles are in degrees.", "free_energies": "A free energy adds to each method's energy the zero-point and thermal terms of a rigid rotor and harmonic oscillator, with Grimme's free-rotor entropy for soft modes, at 1 mol/L. Each state is the lowest arrangement that was found for it, with no symmetry number or entropy of conformers, so values are for one bond. Changes of conformer and of hydrogen bonds, the moves of protons away from an intermediate's centre or within the reactants' and products' complexes, and a metal's uptake of water are all taken to be fast.", "barriers_and_rates": "The barrier is the largest rise in free energy along the path, from the separate reactants, their complex, or any intermediate that is reached before that rise's top. B3LYP-D4, with estimated thermal terms, judges which minima off the path are so reached. But where such a minimum seemed deep enough to raise the barrier, and its way in lay within about 30 kJ/mol of that top, ωB97M-V at 25 °C settles it for all methods. Every method's barrier is along the path that is lowest by ωB97M-V, which needn't be its own lowest. Rates are Eyring's, with no tunnelling or recrossing. The continuum is that of pure water at 25 °C at every temperature, which is a rough stand-in for a hot or concentrated bath, and its own entropy is counted in the energy. Bringing molecules together costs a gas's entropy here, so a barrier from the separate reactants probably grows too fast with temperature, by roughly 15 kJ/mol in 100 K, and these rates give no reliable activation energy."}, "known_errors": "These calculations missed their check against measurements, in every method. On 31 measured rates of molecules in water, ωB97M-V's barriers are 13 kJ/mol (17%) off on average, which is over a hundredfold in rate. It orders 49 of 53 clearly different pairs of molecules' rates rightly, but its differences are about as far off as the measured ones are large. Against 19 etch rates of Si, Ge and their compounds, each taken as one site's barrier, it's 27 kJ/mol (30%) off, and orders only 16 of 21 clear pairs rightly, so it doesn't predict selectivities. Its 22 activation energies are 30 kJ/mol (51%) too low on average. No molecule tested an oxidation, fluoride's attack on Si, or any bond of Si or Ge but Si–O, and nothing tested HfO₂, ZrO₂, a low-k film or any III–V compound but AlN. For bonds of Ge, ωB97M-V rightly makes SiGe slower than Si in TMAH, but with a barrier 40 kJ/mol (46%) too high. That of Ge in H₂O₂ is 57 (83%) too high, which wrongly makes it slower than Si there, though it really etches far faster. In our oxidations by peroxides, ωB97M-V is on average 14 kJ/mol (about 12% of the barrier) above CCSD(T) at 100 highest saddles whose O–O is over 1.7 Å, by up to 49, but on average level with it at 292 shorter ones. So a barrier with a long O–O is probably too high, and its choice between two mechanisms with unlike O–O lengths is unreliable. The products' complex is the lowest oxidised form that was found, which may lie further steps beyond the last saddle. In our own tests, three new searches in place of the one, with an earlier and less thorough way of following them up, moved 102 barriers by 4 kJ/mol (6%) on average, 13 of them by over 10, and by at most 26. Converging and vibrating the structures again in a triple-zeta basis on every atom moved 21 smaller cases' barriers by 1.2 kJ/mol (1.4%) on average, and by at most 4. The forces leave out the grid's response. Adding it, on a finer grid, moved 34 structures' free energies by 0.3 kJ/mol on average (0.4% of a typical barrier), and by at most 3.", "separate_reactants": {"about": "The zero of every level is the cluster alone at 1 mol/L, and the etchant together with its waters at 1 mol/L, each in the continuum.", "cluster": {"centre": "Ge2", "centre's_charge": 1.15, "centre's_neighbours": [{"atoms": "Ge2–Si4", "group": "SiH₃, which leaves", "length_ang": 2.399, "bond_order": 0.94, "charge": 0.45}, {"atoms": "Ge2–F1", "group": "F", "length_ang": 1.792, "bond_order": 0.61, "charge": -0.59, "hydrogen_bonds_accepted": 0, "angle_from_the_leaving_atom": 108}, {"atoms": "Ge2–F3", "group": "F", "length_ang": 1.792, "bond_order": 0.61, "charge": -0.59, "hydrogen_bonds_accepted": 0, "angle_from_the_leaving_atom": 108}, {"atoms": "Ge2–H5", "group": "H", "length_ang": 1.532, "bond_order": 0.91, "charge": -0.08, "angle_from_the_leaving_atom": 128}], "highest_filled_eV": -10.631, "lowest_empty_eV": 1.048}, "etchant_with_its_waters": {"molecules": "C₂H₄O₃ + 3 H₂O", "highest_filled_eV": -11.032}}, "mechanism": "oxidation in several steps", "lowest_path_found": [{"point": "the reactants' complex", "molecules": "C₂H₄O₃ + GeSiH₄F₂ + 3 H₂O", "free_energy_at_25_C_kJ_per_mol": {"ωB97M-V": 20.6, "PBE0-D3(BJ)": 23.3, "r²SCAN-D4": 19.5, "LC-ωPBE-D3(BJ)": 23.9, "ωB97M-V in C-PCM": 19.6}, "energy_without_thermal_terms_by_ωB97M-V_kJ_per_mol": -32.4, "centre": "Ge2", "centre's_charge": 1.11, "centre's_neighbours": [{"atoms": "Ge2–Si4", "group": "SiH₃, which leaves", "length_ang": 2.392, "bond_order": 0.94, "charge": 0.46}, {"atoms": "Ge2–F1", "group": "F", "length_ang": 1.805, "bond_order": 0.59, "charge": -0.58, "hydrogen_bonds_accepted": 1, "angle_from_the_leaving_atom": 109}, {"atoms": "Ge2–F3", "group": "F", "length_ang": 1.806, "bond_order": 0.59, "charge": -0.61, "hydrogen_bonds_accepted": 0, "angle_from_the_leaving_atom": 108}, {"atoms": "Ge2–H13", "group": "H", "length_ang": 1.529, "bond_order": 0.91, "charge": -0.08, "angle_from_the_leaving_atom": 130}]}, {"point": "saddle 1", "what": "Between the two ends of its descents, Si4–O5 forms and H25 moves from O5 to O12.", "unstable_mode_per_cm": "107i", "that_mode_mostly_changes": ["Si4–O5", "O5–H25"], "free_energy_at_25_C_kJ_per_mol": {"ωB97M-V": 66.8, "PBE0-D3(BJ)": 64.4, "r²SCAN-D4": 56.5, "LC-ωPBE-D3(BJ)": 71.5, "ωB97M-V in C-PCM": 75.9}, "energy_without_thermal_terms_by_ωB97M-V_kJ_per_mol": 10.4, "note": "By ωB97M-V, with the thermal terms, it lies under a neighbouring minimum, and so is no barrier from that side.", "centre": "Ge2", "centre's_charge": 1.09, "centre's_neighbours": [{"atoms": "Ge2–Si4", "group": "SiH₃(O), which leaves", "length_ang": 2.409, "bond_order": 0.91, "charge": 0.53}, {"atoms": "Ge2–F1", "group": "F", "length_ang": 1.799, "bond_order": 0.61, "charge": -0.6, "hydrogen_bonds_accepted": 0, "angle_from_the_leaving_atom": 109}, {"atoms": "Ge2–F3", "group": "F", "length_ang": 1.813, "bond_order": 0.58, "charge": -0.57, "hydrogen_bonds_accepted": 1, "angle_from_the_leaving_atom": 115}, {"atoms": "Ge2–H13", "group": "H", "length_ang": 1.541, "bond_order": 0.91, "charge": -0.1, "angle_from_the_leaving_atom": 126}], "other_changing_bonds": [{"atoms": "Si4–O5", "length_ang": 2.193, "bond_order": 0.2}, {"atoms": "O5–H25", "length_ang": 1.381, "bond_order": 0.28}, {"atoms": "O12–H25", "length_ang": 1.086, "bond_order": 0.56}], "other_imaginary_modes_counted_as_real_per_cm": ["12i"]}, {"point": "intermediate 1", "what": "an intermediate with the bond whole", "molecules": "GeSiC₂H₇O₃F₂⁻ + H₃O⁺ + 2 H₂O", "free_energy_at_25_C_kJ_per_mol": {"ωB97M-V": 69.4, "PBE0-D3(BJ)": 65.5, "r²SCAN-D4": 57.7, "LC-ωPBE-D3(BJ)": 75.0, "ωB97M-V in C-PCM": 77.5}, "energy_without_thermal_terms_by_ωB97M-V_kJ_per_mol": 8.3, "centre": "Ge2", "centre's_charge": 1.05, "centre's_neighbours": [{"atoms": "Ge2–Si4", "group": "SiH₃(O), which leaves", "length_ang": 2.419, "bond_order": 0.88, "charge": 0.59}, {"atoms": "Ge2–F1", "group": "F", "length_ang": 1.807, "bond_order": 0.6, "charge": -0.6, "hydrogen_bonds_accepted": 0, "angle_from_the_leaving_atom": 108}, {"atoms": "Ge2–F3", "group": "F", "length_ang": 1.823, "bond_order": 0.56, "charge": -0.58, "hydrogen_bonds_accepted": 1, "angle_from_the_leaving_atom": 119}, {"atoms": "Ge2–H13", "group": "H", "length_ang": 1.545, "bond_order": 0.91, "charge": -0.1, "angle_from_the_leaving_atom": 125}]}, {"point": "saddle 2", "what": "Between the two ends of its descents, Ge2–O5 forms, Ge2–O10 forms, Ge2–Si4 breaks, O5–O6 breaks, H21 moves from O10 to O9 and H25 moves from O12 to O10.", "unstable_mode_per_cm": "173i", "that_mode_mostly_changes": ["Ge2–Si4", "Si4–O5"], "free_energy_at_25_C_kJ_per_mol": {"ωB97M-V": 78.9, "PBE0-D3(BJ)": 76.3, "r²SCAN-D4": 59.2, "LC-ωPBE-D3(BJ)": 91.8, "ωB97M-V in C-PCM": 86.9}, "energy_without_thermal_terms_by_ωB97M-V_kJ_per_mol": 21.4, "centre": "Ge2", "centre's_charge": 0.95, "centre's_neighbours": [{"atoms": "Ge2–Si4", "group": "SiH₃(O), which leaves", "length_ang": 2.548, "bond_order": 0.66, "charge": 0.69}, {"atoms": "Ge2–F1", "group": "F", "length_ang": 1.825, "bond_order": 0.58, "charge": -0.62, "hydrogen_bonds_accepted": 0, "angle_from_the_leaving_atom": 107}, {"atoms": "Ge2–F3", "group": "F", "length_ang": 1.833, "bond_order": 0.57, "charge": -0.62, "hydrogen_bonds_accepted": 0, "angle_from_the_leaving_atom": 103}, {"atoms": "Ge2–O5", "group": "O(O)(Si)", "length_ang": 2.751, "bond_order": 0.1, "charge": -0.53, "hydrogen_bonds_accepted": 1, "angle_from_the_leaving_atom": 40}, {"atoms": "Ge2–O10", "group": "OH₂", "length_ang": 3.165, "bond_order": 0.04, "charge": -0.71, "hydrogen_bonds_accepted": 1, "angle_from_the_leaving_atom": 85}, {"atoms": "Ge2–H13", "group": "H", "length_ang": 1.556, "bond_order": 0.89, "charge": -0.12, "angle_from_the_leaving_atom": 143}], "other_changing_bonds": [{"atoms": "Si4–O5", "length_ang": 1.832, "bond_order": 0.45}, {"atoms": "O5–O6", "length_ang": 1.475, "bond_order": 0.9}, {"atoms": "O10–H25", "length_ang": 1.446, "bond_order": 0.24}, {"atoms": "O12–H25", "length_ang": 1.058, "bond_order": 0.59}]}, {"point": "the products' complex", "molecules": "GeSiH₆O₂F₂ + C₂H₄O₂ + 2 H₂O", "free_energy_at_25_C_kJ_per_mol": {"ωB97M-V": -437.3, "PBE0-D3(BJ)": -417.9, "r²SCAN-D4": -434.2, "LC-ωPBE-D3(BJ)": -433.0, "ωB97M-V in C-PCM": -434.8}, "energy_without_thermal_terms_by_ωB97M-V_kJ_per_mol": -502.5, "centre": "Ge2", "centre's_charge": 1.56, "centre's_neighbours": [{"atoms": "Ge2–Si4", "group": "SiH₃(O), which leaves", "length_ang": 3.142, "bond_order": 0, "charge": 1.03}, {"atoms": "Ge2–F1", "group": "F", "length_ang": 1.863, "bond_order": 0.48, "charge": -0.62, "hydrogen_bonds_accepted": 1}, {"atoms": "Ge2–F3", "group": "F", "length_ang": 1.917, "bond_order": 0.41, "charge": -0.61, "hydrogen_bonds_accepted": 1}, {"atoms": "Ge2–O5", "group": "O(Si)", "length_ang": 1.778, "bond_order": 0.74, "charge": -0.98, "hydrogen_bonds_accepted": 0}, {"atoms": "Ge2–O10", "group": "OH₂", "length_ang": 1.87, "bond_order": 0.57, "charge": -0.69, "hydrogen_bonds_accepted": 0}, {"atoms": "Ge2–H13", "group": "H", "length_ang": 1.517, "bond_order": 0.89, "charge": -0.09}]}], "barrier": {"at_25_C_kJ_per_mol": {"ωB97M-V": 78.9, "PBE0-D3(BJ)": 76.3, "r²SCAN-D4": 59.2, "LC-ωPBE-D3(BJ)": 91.8, "ωB97M-V in C-PCM": 86.9}, "range_over_the_methods_kJ_per_mol": 32.6, "that_range_as_percent_of_ωB97M-V's_barrier": 41, "by_ωB97M-V_it_runs": "from the separate reactants to saddle 2", "its_parts_by_ωB97M-V_kJ_per_mol": {"energy_in_a_vacuum": 87.3, "the_continuum": -65.9, "zero_point_energy": 3.2, "thermal_enthalpy": -1.9, "minus_T_times_entropy": 56.3}, "the_same_rise_by_the_structures'_B3LYP-D4_kJ_per_mol": 74.9}, "rates": [{"celsius": 25, "barrier_by_ωB97M-V_kJ_per_mol": 78.9, "log10_of_the_rate_per_second_with_1_mol_per_L_of_etchant": {"ωB97M-V": -1.0, "PBE0-D3(BJ)": -0.6, "r²SCAN-D4": 2.4, "LC-ωPBE-D3(BJ)": -3.3, "ωB97M-V in C-PCM": -2.4}, "log10_of_the_dilute_rate_constant_from_the_separate_reactants_by_ωB97M-V_L_per_mol_s": -1.0}, {"celsius": 80, "barrier_by_ωB97M-V_kJ_per_mol": 89.8, "log10_of_the_rate_per_second_with_1_mol_per_L_of_etchant": {"ωB97M-V": -0.4, "PBE0-D3(BJ)": 0.0, "r²SCAN-D4": 2.5, "LC-ωPBE-D3(BJ)": -2.3, "ωB97M-V in C-PCM": -1.6}}], "another_path": {"mechanism": "oxidation in several steps", "points": ["the reactants' complex", {"point": "saddle 3", "what": "Between the two ends of its descents, Ge2–O5 forms and H22 moves from O5 to O11.", "unstable_mode_per_cm": "349i", "that_mode_mostly_changes": ["O5–H22", "O11–H22"], "free_energy_at_25_C_kJ_per_mol": {"ωB97M-V": 35.1, "PBE0-D3(BJ)": 31.8, "r²SCAN-D4": 24.4, "LC-ωPBE-D3(BJ)": 35.0, "ωB97M-V in C-PCM": 39.4}, "energy_without_thermal_terms_by_ωB97M-V_kJ_per_mol": -14.7, "note": "By ωB97M-V, with the thermal terms, it lies under a neighbouring minimum, and so is no barrier from that side.", "centre": "Ge2", "centre's_charge": 1.09, "centre's_neighbours": [{"atoms": "Ge2–Si4", "group": "SiH₃, which leaves", "length_ang": 2.389, "bond_order": 0.94, "charge": 0.44}, {"atoms": "Ge2–F1", "group": "F", "length_ang": 1.816, "bond_order": 0.57, "charge": -0.58, "hydrogen_bonds_accepted": 1, "angle_from_the_leaving_atom": 112}, {"atoms": "Ge2–F3", "group": "F", "length_ang": 1.849, "bond_order": 0.52, "charge": -0.64, "hydrogen_bonds_accepted": 0, "angle_from_the_leaving_atom": 102}, {"atoms": "Ge2–O5", "group": "O(O)", "length_ang": 2.261, "bond_order": 0.26, "charge": -0.44, "hydrogen_bonds_accepted": 1, "angle_from_the_leaving_atom": 81}, {"atoms": "Ge2–H13", "group": "H", "length_ang": 1.528, "bond_order": 0.91, "charge": -0.09, "angle_from_the_leaving_atom": 133}], "other_changing_bonds": [{"atoms": "O5–H22", "length_ang": 1.244, "bond_order": 0.39}, {"atoms": "O11–H22", "length_ang": 1.17, "bond_order": 0.45}]}, {"point": "intermediate 2", "what": "an adduct", "molecules": "GeSiC₂H₇O₃F₂⁻ + H₃O⁺ + 2 H₂O", "free_energy_at_25_C_kJ_per_mol": {"ωB97M-V": 42.2, "PBE0-D3(BJ)": 43.0, "r²SCAN-D4": 30.1, "LC-ωPBE-D3(BJ)": 45.5, "ωB97M-V in C-PCM": 46.4}, "energy_without_thermal_terms_by_ωB97M-V_kJ_per_mol": -22.0, "centre": "Ge2", "centre's_charge": 1.06, "centre's_neighbours": [{"atoms": "Ge2–Si4", "group": "SiH₃, which leaves", "length_ang": 2.386, "bond_order": 0.94, "charge": 0.43}, {"atoms": "Ge2–F1", "group": "F", "length_ang": 1.877, "bond_order": 0.48, "charge": -0.66, "hydrogen_bonds_accepted": 0, "angle_from_the_leaving_atom": 97}, {"atoms": "Ge2–F3", "group": "F", "length_ang": 2.033, "bond_order": 0.33, "charge": -0.63, "hydrogen_bonds_accepted": 1, "angle_from_the_leaving_atom": 88}, {"atoms": "Ge2–O5", "group": "O(O)", "length_ang": 1.912, "bond_order": 0.58, "charge": -0.47, "hydrogen_bonds_accepted": 1, "angle_from_the_leaving_atom": 116}, {"atoms": "Ge2–H13", "group": "H", "length_ang": 1.532, "bond_order": 0.91, "charge": -0.1, "angle_from_the_leaving_atom": 131}]}, {"point": "saddle 4", "what": "Between the two ends of its descents, Si4–O5 forms, Ge2–Si4 breaks and Ge2–O5 breaks.", "unstable_mode_per_cm": "84i", "that_mode_mostly_changes": ["Si4–O5"], "free_energy_at_25_C_kJ_per_mol": {"ωB97M-V": 83.8, "PBE0-D3(BJ)": 79.4, "r²SCAN-D4": 72.5, "LC-ωPBE-D3(BJ)": 87.1, "ωB97M-V in C-PCM": 93.9}, "energy_without_thermal_terms_by_ωB97M-V_kJ_per_mol": 22.9, "centre": "Ge2", "centre's_charge": 1.09, "centre's_neighbours": [{"atoms": "Ge2–Si4", "group": "SiH₃(O), which leaves", "length_ang": 2.403, "bond_order": 0.9, "charge": 0.52}, {"atoms": "Ge2–F1", "group": "F", "length_ang": 1.8, "bond_order": 0.61, "charge": -0.6, "hydrogen_bonds_accepted": 0, "angle_from_the_leaving_atom": 110}, {"atoms": "Ge2–F3", "group": "F", "length_ang": 1.827, "bond_order": 0.56, "charge": -0.57, "hydrogen_bonds_accepted": 1, "angle_from_the_leaving_atom": 109}, {"atoms": "Ge2–O5", "group": "O(O)(Si)", "length_ang": 2.836, "bond_order": 0.06, "charge": -0.56, "hydrogen_bonds_accepted": 1, "angle_from_the_leaving_atom": 52}, {"atoms": "Ge2–H13", "group": "H", "length_ang": 1.536, "bond_order": 0.91, "charge": -0.09, "angle_from_the_leaving_atom": 131}], "other_changing_bonds": [{"atoms": "Si4–O5", "length_ang": 2.331, "bond_order": 0.16}]}, {"point": "intermediate 3", "what": "an intermediate with the bond broken and nothing in its place", "molecules": "SiC₂H₆O₃ + GeHF₂⁻ + H₃O⁺ + 2 H₂O", "free_energy_at_25_C_kJ_per_mol": {"ωB97M-V": 33.5, "PBE0-D3(BJ)": 47.6, "r²SCAN-D4": 37.6, "LC-ωPBE-D3(BJ)": 63.2, "ωB97M-V in C-PCM": 38.5}, "energy_without_thermal_terms_by_ωB97M-V_kJ_per_mol": -23.5, "centre": "Ge2", "centre's_charge": 0.58, "centre's_neighbours": [{"atoms": "Ge2–Si4", "group": "SiH₃(O), which leaves", "length_ang": 4.602, "bond_order": 0, "charge": 1.01}, {"atoms": "Ge2–F1", "group": "F", "length_ang": 1.947, "bond_order": 0.49, "charge": -0.6, "hydrogen_bonds_accepted": 1, "angle_from_the_leaving_atom": 117}, {"atoms": "Ge2–F3", "group": "F", "length_ang": 1.915, "bond_order": 0.52, "charge": -0.61, "hydrogen_bonds_accepted": 1, "angle_from_the_leaving_atom": 59}, {"atoms": "Ge2–H13", "group": "H", "length_ang": 1.619, "bond_order": 0.92, "charge": -0.19, "angle_from_the_leaving_atom": 44}]}, {"point": "saddle 5", "what": "Between the two ends of its descents, Ge2–O5 forms and O5–O6 breaks.", "unstable_mode_per_cm": "336i", "that_mode_mostly_changes": ["O5–O6", "Ge2–O5"], "free_energy_at_25_C_kJ_per_mol": {"ωB97M-V": 70.5, "PBE0-D3(BJ)": 65.3, "r²SCAN-D4": 35.9, "LC-ωPBE-D3(BJ)": 103.9, "ωB97M-V in C-PCM": 78.4}, "energy_without_thermal_terms_by_ωB97M-V_kJ_per_mol": 10.9, "centre": "Ge2", "centre's_charge": 0.75, "centre's_neighbours": [{"atoms": "Ge2–Si4", "group": "SiH₃(O), which leaves", "length_ang": 3.029, "bond_order": 0.22, "charge": 0.91}, {"atoms": "Ge2–F1", "group": "F", "length_ang": 1.875, "bond_order": 0.54, "charge": -0.6, "hydrogen_bonds_accepted": 1, "angle_from_the_leaving_atom": 117}, {"atoms": "Ge2–F3", "group": "F", "length_ang": 1.894, "bond_order": 0.52, "charge": -0.59, "hydrogen_bonds_accepted": 1, "angle_from_the_leaving_atom": 131}, {"atoms": "Ge2–O5", "group": "O(O)(Si)", "length_ang": 2.792, "bond_order": 0.12, "charge": -0.52, "hydrogen_bonds_accepted": 1, "angle_from_the_leaving_atom": 34}, {"atoms": "Ge2–H13", "group": "H", "length_ang": 1.594, "bond_order": 0.9, "charge": -0.16, "angle_from_the_leaving_atom": 118}], "other_changing_bonds": [{"atoms": "O5–O6", "length_ang": 1.588, "bond_order": 0.83}]}, "the products' complex"], "barrier_at_25_C_kJ_per_mol": {"ωB97M-V": 83.8, "PBE0-D3(BJ)": 79.4, "r²SCAN-D4": 72.5, "LC-ωPBE-D3(BJ)": 103.9, "ωB97M-V in C-PCM": 93.9}}, "other_minima": [{"point": "intermediate 4", "what": "an intermediate with the bond broken and nothing in its place", "molecules": "C₂H₄O₃ + GeHF₂⁻ + SiH₄O + H₃O⁺ + H₂O", "free_energy_at_25_C_kJ_per_mol": {"ωB97M-V": 16.8, "PBE0-D3(BJ)": 30.9, "r²SCAN-D4": 23.4, "LC-ωPBE-D3(BJ)": 45.5, "ωB97M-V in C-PCM": 23.5}, "energy_without_thermal_terms_by_ωB97M-V_kJ_per_mol": -42.1, "centre": "Ge2", "centre's_charge": 0.61, "centre's_neighbours": [{"atoms": "Ge2–Si4", "group": "SiH₃(O), which leaves", "length_ang": 4.358, "bond_order": 0, "charge": 1.02}, {"atoms": "Ge2–F1", "group": "F", "length_ang": 1.981, "bond_order": 0.45, "charge": -0.56, "hydrogen_bonds_accepted": 2, "angle_from_the_leaving_atom": 59}, {"atoms": "Ge2–F3", "group": "F", "length_ang": 1.91, "bond_order": 0.53, "charge": -0.61, "hydrogen_bonds_accepted": 1, "angle_from_the_leaving_atom": 78}, {"atoms": "Ge2–H13", "group": "H", "length_ang": 1.622, "bond_order": 0.92, "charge": -0.18, "angle_from_the_leaving_atom": 33}]}], "net_reaction": {"about": "That bond's reaction with the neutral reagent, between separate molecules in the continuum with no explicit water, each at 1 mol/L but for water, which is pure. The path's own products may differ from these, as by taking up water. Against eight measured equilibria, ωB97M-V's net reactions are 28 kJ/mol (109%) too favourable for the four in which HF replaces a borate's OH, and 6 (47%) off on average for the rest.", "smiles": "CC(=O)OO + [F][GeH]([F])[SiH3] >> CC(=O)O + [F][GeH]([F])[O][SiH3]", "free_energy_at_25_C_kJ_per_mol": {"ωB97M-V": -444.5, "PBE0-D3(BJ)": -422.7, "r²SCAN-D4": -428.3, "LC-ωPBE-D3(BJ)": -441.3, "CCSD(T)": -452.2, "ωB97M-V in C-PCM": -440.9}, "energy_without_thermal_terms_by_ωB97M-V_kJ_per_mol": -452.0}, "other_saddles_or_held_points": {"about": "These are the structures' own B3LYP-D4 energies, with no thermal terms, above the reactants' complex. None is on the paths above.", "list": [{"between": ["the reactants' complex", "an adduct"], "is_a_saddle": false, "energy_kJ_per_mol": 8.5, "changing_bonds_ang": ["Ge–O 3.46"]}, {"between": ["the reactants' complex", "intermediate 4"], "is_a_saddle": true, "energy_kJ_per_mol": 35.2, "changing_bonds_ang": ["Ge–Si 2.74", "O–H 1.12", "O–H 1.32"]}, {"between": ["intermediate 2", "intermediate 1"], "is_a_saddle": true, "energy_kJ_per_mol": 53.3, "changing_bonds_ang": ["Ge–O 2.81", "Si–O 2.25"]}]}, "starts_in_the_search": 7707, "series": ["Ge–SiH₃, with H or F on the centre, in which what changes is the number of F groups on the centre", "GeHF₂–SiH₃ with each etchant"], "structures_ang": {"the separate cluster": ["F -2.261 0.226 0.529", "Ge -0.647 0.895 0.132", "F -0.197 1.539 1.743", "Si 0.812 -0.946 -0.356", "H -0.934 2.135 -0.721", "H 2.183 -0.404 -0.483", "H 0.347 -1.556 -1.623", "H 0.698 -1.888 0.780"], "the reactants' complex": ["F -2.505 -0.443 -1.085", "Ge -2.583 0.498 0.453", "F -4.382 0.464 0.614", "Si -1.932 2.760 0.029", "O 0.053 0.414 0.072", "O 0.824 0.500 1.265", "C 1.176 -0.716 1.749", "C 1.904 -0.571 3.050", "O 0.915 -1.761 1.191", "O -0.438 -2.390 -1.210", "O 1.722 0.850 -1.814", "O 1.273 -1.460 -3.127", "H -2.128 -0.460 1.554", "H -0.981 3.159 1.089", "H -3.143 3.613 0.062", "H -1.306 2.788 -1.311", "H 0.662 -1.869 -2.459", "H 1.259 -0.979 3.844", "H 2.821 -1.176 3.008", "H 2.144 0.475 3.274", "H 0.014 -2.107 -0.386", "H -1.206 -1.791 -1.265", "H 1.618 0.032 -2.374", "H 0.730 0.631 -0.673", "H 2.038 -2.053 -3.171", "H 1.452 1.592 -2.377"], "saddle 1": ["F 3.426 -0.529 -0.540", "Ge 2.946 0.865 0.492", "F 2.043 -0.072 1.754", "Si 1.607 2.386 -0.811", "O 0.041 0.854 -0.721", "O -0.629 0.822 0.547", "C -1.961 0.707 0.461", "C -2.590 0.719 1.823", "O -2.568 0.599 -0.591", "O 0.928 -2.502 1.041", "O -2.251 -1.962 -1.804", "O 0.272 -1.535 -1.283", "H 4.248 1.208 1.241", "H 0.599 3.166 -0.062", "H 2.728 3.398 -0.943", "H 1.432 1.972 -2.224", "H 0.521 -1.996 -0.413", "H -3.293 1.565 1.871", "H -3.167 -0.209 1.947", "H -1.845 0.808 2.623", "H 1.374 -1.712 1.409", "H 1.609 -3.192 1.019", "H -2.544 -1.073 -1.514", "H -2.467 -2.007 -2.749", "H 0.214 -0.476 -1.051", "H -0.674 -1.804 -1.521"], "intermediate 1": ["F 3.946 -0.057 0.045", "Ge 2.734 1.014 0.850", "F 1.887 -0.302 1.786", "Si 1.520 2.190 -0.880", "O 0.017 0.921 -0.775", "O -0.629 0.950 0.509", "C -1.959 0.788 0.449", "C -2.564 0.832 1.820", "O -2.574 0.614 -0.589", "O 1.239 -2.675 0.625", "O -2.334 -2.049 -1.579", "O 0.189 -1.538 -1.418", "H 3.569 1.678 1.967", "H 0.597 3.247 -0.393", "H 2.777 3.065 -1.014", "H 1.526 1.638 -2.264", "H 0.606 -2.043 -0.626", "H -3.353 1.599 1.827", "H -3.036 -0.143 2.018", "H -1.819 1.050 2.596", "H 1.546 -1.890 1.128", "H 2.042 -3.176 0.413", "H -2.647 -1.153 -1.341", "H -2.655 -2.203 -2.482", "H 0.163 -0.537 -1.159", "H -0.787 -1.824 -1.513"], "saddle 2": ["F -3.043 1.107 -2.060", "Ge -1.537 1.814 -1.310", "F -2.080 3.559 -1.444", "Si -1.673 1.342 1.190", "O -0.066 0.621 0.685", "O 0.660 -0.017 1.799", "C 0.596 -1.354 1.759", "C 1.332 -1.969 2.912", "O 0.008 -1.982 0.895", "O -0.822 -1.256 -1.597", "O 2.086 1.113 -0.950", "O 1.280 -0.481 -2.710", "H -0.578 1.758 -2.534", "H -1.807 0.301 2.261", "H -3.160 1.544 0.953", "H -1.267 2.640 1.791", "H 1.052 0.026 -3.510", "H 0.601 -2.514 3.529", "H 2.053 -2.698 2.514", "H 1.847 -1.218 3.523", "H -0.572 -1.449 -0.658", "H -1.181 -2.082 -1.955", "H 2.875 0.795 -0.483", "H 1.342 1.039 -0.303", "H 0.377 -0.837 -2.288", "H 1.677 0.197 -2.008"], "the products' complex": ["F -2.730 0.389 1.703", "Ge -2.096 -0.346 0.112", "F -1.292 -0.924 -1.529", "Si -0.196 -2.807 0.565", "O -1.346 -1.698 0.991", "O 1.159 1.235 -1.500", "C 1.604 0.467 -2.357", "C 2.919 0.674 -3.040", "O 0.955 -0.612 -2.745", "O -0.953 1.129 -0.007", "O -0.066 2.269 2.057", "O -1.128 0.583 3.874", "H -3.466 -0.342 -0.539", "H -0.692 -3.733 -0.482", "H 0.109 -3.578 1.793", "H 1.039 -2.141 0.086", "H -1.585 0.989 4.627", "H 3.383 1.609 -2.708", "H 2.768 0.686 -4.130", "H 3.579 -0.178 -2.809", "H -1.826 0.416 3.204", "H -0.172 1.084 -0.655", "H -0.345 1.714 2.833", "H -0.611 1.593 0.871", "H 0.086 -0.715 -2.257", "H 0.904 2.235 2.040"], "saddle 3": ["F -0.652 -2.843 0.696", "Ge -0.940 -2.060 -0.916", "F -2.056 -3.436 -1.446", "Si -2.465 -0.227 -0.764", "O 0.459 -0.480 -0.105", "O 1.672 -0.304 -0.827", "C 1.807 0.933 -1.348", "C 3.052 1.024 -2.178", "O 1.010 1.833 -1.164", "O -0.129 2.663 1.313", "O 0.639 0.280 2.174", "O -1.142 -1.459 3.064", "H 0.218 -2.378 -1.861", "H -3.849 -0.702 -1.005", "H -2.349 0.352 0.593", "H -2.077 0.767 -1.792", "H -0.067 -0.274 2.625", "H 3.686 0.136 -2.068", "H 2.747 1.129 -3.231", "H 3.603 1.930 -1.889", "H -1.092 2.764 1.251", "H 0.626 -0.113 1.072", "H -1.086 -2.023 2.265", "H 0.283 1.209 2.054", "H 0.157 2.413 0.408", "H -2.056 -1.134 3.078"], "intermediate 2": ["F -1.775 1.478 1.911", "Ge -1.942 0.956 0.115", "F -2.001 0.129 -1.741", "Si -0.758 2.799 -0.830", "O -0.935 -0.642 0.411", "O -0.344 -0.761 1.704", "C 0.799 -0.060 1.840", "C 1.365 -0.226 3.215", "O 1.271 0.626 0.953", "O -0.565 -3.034 -0.946", "O 1.957 -0.021 -1.686", "O -0.105 -1.171 -2.670", "H -3.444 0.672 0.218", "H -1.730 3.642 -1.573", "H 0.267 2.293 -1.771", "H -0.122 3.608 0.238", "H -0.206 -2.016 -2.108", "H 1.223 0.725 3.753", "H 0.871 -1.034 3.769", "H 2.444 -0.417 3.132", "H -0.747 -2.314 -0.300", "H 0.210 -3.502 -0.600", "H 2.708 -0.629 -1.605", "H 1.699 0.198 -0.764", "H -0.889 -0.587 -2.347", "H 0.749 -0.714 -2.317"], "saddle 4": ["F -2.528 3.836 -1.011", "Ge -1.291 2.558 -0.733", "F -1.389 1.814 -2.399", "Si -2.095 0.969 0.881", "O 0.154 0.468 0.526", "O 0.766 -0.011 1.729", "C 0.882 -1.336 1.801", "C 1.524 -1.766 3.088", "O 0.513 -2.109 0.927", "O -0.562 -2.055 -1.582", "O 2.031 0.682 -1.252", "O 0.361 -0.122 -2.926", "H 0.031 3.336 -0.796", "H -2.260 -0.402 0.359", "H -3.513 1.469 0.978", "H -1.576 1.146 2.253", "H -0.022 -0.947 -2.416", "H 0.825 -2.431 3.620", "H 2.428 -2.347 2.850", "H 1.784 -0.913 3.726", "H -0.181 -1.995 -0.670", "H -0.304 -2.928 -1.917", "H 1.355 0.655 -0.494", "H 2.273 1.615 -1.362", "H -0.340 0.574 -2.877", "H 1.134 0.241 -2.303"], "intermediate 3": ["F 1.940 -0.160 -3.738", "Ge 1.852 1.690 -3.138", "F 2.651 1.244 -1.456", "Si -0.367 2.505 0.810", "O -0.615 0.827 0.537", "O -1.423 0.319 1.620", "C -0.818 -0.711 2.273", "C -1.730 -1.250 3.329", "O 0.289 -1.113 1.998", "O -1.488 -0.862 -1.560", "O 2.098 -0.980 -0.122", "O 0.843 -1.792 -2.141", "H 0.359 1.444 -2.561", "H 0.429 2.886 -0.367", "H 0.363 2.657 2.086", "H -1.682 3.177 0.860", "H -0.111 -1.453 -1.979", "H -1.145 -1.414 4.245", "H -2.108 -2.223 2.979", "H -2.576 -0.580 3.525", "H -1.245 -0.177 -0.902", "H -1.891 -0.375 -2.296", "H 1.447 -0.845 0.601", "H 2.312 -0.086 -0.485", "H 1.248 -1.193 -2.849", "H 1.367 -1.536 -1.265"], "saddle 5": ["F 2.848 0.530 -1.427", "Ge 1.284 1.214 -2.202", "F 1.048 -0.310 -3.303", "Si -0.638 2.670 -0.370", "O -0.359 1.011 0.047", "O -1.175 0.759 1.385", "C -0.527 -0.055 2.211", "C -1.361 -0.337 3.434", "O 0.581 -0.523 2.014", "O -1.673 -1.266 -1.014", "O 2.119 -1.635 0.014", "O 0.512 -2.335 -1.786", "H 2.041 2.054 -3.326", "H -1.526 3.141 0.720", "H -1.364 2.835 -1.647", "H 0.594 3.490 -0.332", "H -0.408 -2.016 -1.449", "H -2.232 0.324 3.509", "H -0.719 -0.232 4.321", "H -1.698 -1.384 3.371", "H -2.085 -1.649 -0.224", "H -1.288 -0.414 -0.715", "H 1.564 -1.222 0.714", "H 2.536 -0.871 -0.443", "H 0.741 -1.667 -2.496", "H 1.187 -2.113 -1.005"], "intermediate 4": ["F -1.788 -0.490 1.993", "Ge -1.635 0.753 3.527", "F -1.049 2.173 2.392", "Si 1.929 -0.966 1.702", "O -0.392 -2.179 -1.159", "O 0.741 -1.822 -1.953", "C 0.739 -0.531 -2.336", "C 1.900 -0.233 -3.230", "O -0.108 0.273 -1.990", "O -2.336 2.744 0.157", "O -2.210 0.303 -0.422", "O 0.465 -1.638 1.277", "H -0.108 0.253 3.748", "H 2.281 -1.300 3.102", "H 1.903 0.506 1.533", "H 2.917 -1.569 0.779", "H -1.389 0.143 -0.985", "H 2.446 0.626 -2.813", "H 2.568 -1.096 -3.337", "H 1.504 0.059 -4.215", "H -2.048 -0.080 0.491", "H -1.836 2.677 1.009", "H -1.805 3.315 -0.420", "H -2.283 1.340 -0.270", "H -0.361 -1.238 1.646", "H -0.047 -2.023 -0.225"]}, "run_times": ["search by a learned potential (OrbMol-v2) plus a model of solvation (26 atoms): 902 s on 32 vCPUs (AMD EPYC).", "convergence of saddles, with the descents to their ends, by B3LYP-D4 in C-PCM water, in PySCF, 18 runs (26 atoms): 77 to 1,192 s each on 8 vCPUs (AMD EPYC, Intel Xeon).", "relaxation of the lowest candidates by B3LYP-D4 in C-PCM water, in PySCF, 6 runs (26 atoms): 582 to 711 s each on 8 vCPUs (AMD EPYC, Intel Xeon).", "vibrations by B3LYP-D4 in C-PCM water, in PySCF, 12 runs (18 to 26 atoms): 214 to 1,602 s each on 16 vCPUs (AMD EPYC, Intel Xeon).", "def2-TZVPD single points in PySCF, in four functionals in SMD water, and in ωB97M-V also in C-PCM and a vacuum, 12 runs (26 atoms): 513 to 917 s each on 8 vCPUs (AMD EPYC, Intel Xeon).", "search by a learned potential (OrbMol-v2) plus a model of solvation, 4 runs (8 to 9 atoms): 19 to 279 s each on 4 vCPUs (AMD EPYC, Intel Xeon).", "relaxation of the lowest candidates by B3LYP-D4 in C-PCM water, in PySCF, 6 runs (8 to 18 atoms): 30 to 306 s each on 4 vCPUs (AMD EPYC).", "vibrations by B3LYP-D4 in C-PCM water, in PySCF, 4 runs (8 to 9 atoms): 50 to 123 s each on 4 vCPUs (AMD EPYC).", "search by a learned potential (OrbMol-v2) plus a model of solvation (18 atoms): 634 s on 16 vCPUs (AMD EPYC).", "def2-TZVPD single points in PySCF, in four functionals in SMD water, and in ωB97M-V also in C-PCM and a vacuum, 5 runs (8 to 18 atoms): 44 to 325 s each on 4 vCPUs (AMD EPYC)."]}